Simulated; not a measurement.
{"series": "A free film of polar orthorhombic (Pca2₁) HfO2 with (110) faces, 8 layers of cations thick, at its crystal's own lattice, with n × (NH3 taken up) on each face of the cell", "what_changes": "the number n", "about": "These values are gathered from the members' own records, and the series may have further members that aren't given here. A pair of members is compared in the methods that have both. The methods disagree on it if two put it in opposite orders, each by more than any stated margin, and it's otherwise too close to tell if one is within that margin. Signs are counted likewise. A percentage is null where the mean size is within the margin. Agreement between methods doesn't show that they're right.", "quantities": [{"quantity": "the mean surface energy of its two faces, against free NH3 at 0 K, in J/m²", "methods_and_checks": ["Single points, in VASP unless another code is named, on r²SCAN+rVV10 structures that the learned potential PET-MAD searched, at 0 K with static nuclei. One-shot HSE06 is HSE06's energy and levels on r²SCAN+rVV10's orbitals, without self-consistency. r²SCAN+rVV10's adsorption energies of water, with no vibrations, against 10 heats measured on oxides' powders: 39% off on average (our mark is 25%), and 10 are too large in size; the changes between them are 59% off (mark 50%), and 26 of 33 go the right way. This missed our marks. r²SCAN+rVV10's adsorption energies of water and ammonia, with no vibrations, against 6 from thermal desorption off single faces of TiO2 and MgO: 24% off on average (our mark is 25%), and 5 are too large in size; the changes between them are 40% off (mark 50%), and 6 of 6 go the right way. This met our marks. r²SCAN+rVV10's surface energies with water, against 7 measured on powders: 62% off on average (our mark is 25%), and 0 are too large in size; the changes between them are 92% off (mark 50%), and 13 of 17 go the right way. This missed our marks. A search with twice the effort, from another seed, found a lower form, by over 0.02 J/m², in 3 of 34 films with an ending or moved ions that keep their phase. The largest gain was 0.09 J/m², or 8% of their mean surface energy. The records give the forms so found, but a film with no such start may have missed as much."], "members": [{"member": "n = 1", "r²SCAN+rVV10": 1.313, "r²SCAN": 1.127, "PBEsol": 1.025, "LDA": 1.088, "one-shot HSE06": 1.018}, {"member": "n = 3", "note": "Some of its molecules are on no cation, and its levels depend on how those are turned, so they aren't compared.", "r²SCAN+rVV10": 0.337, "r²SCAN": 0.298, "PBEsol": 0.197, "LDA": -0.029, "one-shot HSE06": 0.331}], "agreement": {"margin": 0.02, "all methods": {"on_each_member's_sign": {"agree": 1, "disagree": 1}, "on_each_pair's_order": {"agree": 1, "disagree": 0}}, "r²SCAN against r²SCAN+rVV10": {"on_each_member's_sign": {"agree": 2, "disagree": 0}, "on_each_pair's_order": {"agree": 1, "disagree": 0}, "mean_difference": -0.112, "mean_absolute_difference_as_percent_of_the_mean_size": 13.6, "mean_absolute_difference_in_changes_between_members_as_percent_of_their_mean_size": 15.1}, "PBEsol against r²SCAN+rVV10": {"on_each_member's_sign": {"agree": 2, "disagree": 0}, "on_each_pair's_order": {"agree": 1, "disagree": 0}, "mean_difference": -0.214, "mean_absolute_difference_as_percent_of_the_mean_size": 25.9, "mean_absolute_difference_in_changes_between_members_as_percent_of_their_mean_size": 15.2}, "LDA against r²SCAN+rVV10": {"on_each_member's_sign": {"agree": 1, "disagree": 1}, "on_each_pair's_order": {"agree": 1, "disagree": 0}, "mean_difference": -0.295, "mean_absolute_difference_as_percent_of_the_mean_size": 35.8, "mean_absolute_difference_in_changes_between_members_as_percent_of_their_mean_size": 14.4}, "one-shot HSE06 against r²SCAN+rVV10": {"on_each_member's_sign": {"agree": 2, "disagree": 0}, "on_each_pair's_order": {"agree": 1, "disagree": 0}, "mean_difference": -0.15, "mean_absolute_difference_as_percent_of_the_mean_size": 18.2, "mean_absolute_difference_in_changes_between_members_as_percent_of_their_mean_size": 29.6}}}, {"quantity": "the film's energy over the compound's usual crystal, against free NH3 at 0 K, in meV per cation", "methods_and_checks": ["Single points, in VASP unless another code is named, on r²SCAN+rVV10 structures that the learned potential PET-MAD searched, at 0 K with static nuclei. One-shot HSE06 is HSE06's energy and levels on r²SCAN+rVV10's orbitals, without self-consistency. r²SCAN+rVV10's adsorption energies of water, with no vibrations, against 10 heats measured on oxides' powders: 39% off on average (our mark is 25%), and 10 are too large in size; the changes between them are 59% off (mark 50%), and 26 of 33 go the right way. This missed our marks. r²SCAN+rVV10's adsorption energies of water and ammonia, with no vibrations, against 6 from thermal desorption off single faces of TiO2 and MgO: 24% off on average (our mark is 25%), and 5 are too large in size; the changes between them are 40% off (mark 50%), and 6 of 6 go the right way. This met our marks. r²SCAN+rVV10's surface energies with water, against 7 measured on powders: 62% off on average (our mark is 25%), and 0 are too large in size; the changes between them are 92% off (mark 50%), and 13 of 17 go the right way. This missed our marks. A search with twice the effort, from another seed, found a lower form, by over 0.02 J/m², in 3 of 34 films with an ending or moved ions that keep their phase. The largest gain was 0.09 J/m², or 8% of their mean surface energy. The records give the forms so found, but a film with no such start may have missed as much."], "members": [{"member": "n = 1", "r²SCAN+rVV10": 418.6, "r²SCAN": 382.4, "PBEsol": 351.8, "LDA": 358.3, "one-shot HSE06": 361.8}, {"member": "n = 3", "note": "Some of its molecules are on no cation, and its levels depend on how those are turned, so they aren't compared.", "r²SCAN+rVV10": 140.6, "r²SCAN": 146.6, "PBEsol": 116.0, "LDA": 40.3, "one-shot HSE06": 166.0}], "agreement": {"margin": 3.0, "all methods": {"on_each_member's_sign": {"agree": 2, "disagree": 0}, "on_each_pair's_order": {"agree": 1, "disagree": 0}}, "r²SCAN against r²SCAN+rVV10": {"on_each_member's_sign": {"agree": 2, "disagree": 0}, "on_each_pair's_order": {"agree": 1, "disagree": 0}, "mean_difference": -15.1, "mean_absolute_difference_as_percent_of_the_mean_size": 7.5, "mean_absolute_difference_in_changes_between_members_as_percent_of_their_mean_size": 15.2}, "PBEsol against r²SCAN+rVV10": {"on_each_member's_sign": {"agree": 2, "disagree": 0}, "on_each_pair's_order": {"agree": 1, "disagree": 0}, "mean_difference": -45.7, "mean_absolute_difference_as_percent_of_the_mean_size": 16.3, "mean_absolute_difference_in_changes_between_members_as_percent_of_their_mean_size": 15.2}, "LDA against r²SCAN+rVV10": {"on_each_member's_sign": {"agree": 2, "disagree": 0}, "on_each_pair's_order": {"agree": 1, "disagree": 0}, "mean_difference": -80.3, "mean_absolute_difference_as_percent_of_the_mean_size": 28.7, "mean_absolute_difference_in_changes_between_members_as_percent_of_their_mean_size": 14.4}, "one-shot HSE06 against r²SCAN+rVV10": {"on_each_member's_sign": {"agree": 2, "disagree": 0}, "on_each_pair's_order": {"agree": 1, "disagree": 0}, "mean_difference": -15.7, "mean_absolute_difference_as_percent_of_the_mean_size": 14.7, "mean_absolute_difference_in_changes_between_members_as_percent_of_their_mean_size": 29.6}}}, {"quantity": "the energy of the change from the bare film, against free NH3 at 0 K, in eV for each (NH3 taken up)", "methods_and_checks": ["Single points, in VASP unless another code is named, on r²SCAN+rVV10 structures that the learned potential PET-MAD searched, at 0 K with static nuclei. One-shot HSE06 is HSE06's energy and levels on r²SCAN+rVV10's orbitals, without self-consistency. r²SCAN+rVV10's adsorption energies of water, with no vibrations, against 10 heats measured on oxides' powders: 39% off on average (our mark is 25%), and 10 are too large in size; the changes between them are 59% off (mark 50%), and 26 of 33 go the right way. This missed our marks. r²SCAN+rVV10's adsorption energies of water and ammonia, with no vibrations, against 6 from thermal desorption off single faces of TiO2 and MgO: 24% off on average (our mark is 25%), and 5 are too large in size; the changes between them are 40% off (mark 50%), and 6 of 6 go the right way. This met our marks. r²SCAN+rVV10's surface energies with water, against 7 measured on powders: 62% off on average (our mark is 25%), and 0 are too large in size; the changes between them are 92% off (mark 50%), and 13 of 17 go the right way. This missed our marks. A search with twice the effort, from another seed, found a lower form, by over 0.02 J/m², in 3 of 34 films with an ending or moved ions that keep their phase. The largest gain was 0.09 J/m², or 8% of their mean surface energy. The records give the forms so found, but a film with no such start may have missed as much."], "members": [{"member": "n = 1", "r²SCAN+rVV10": -1.731, "r²SCAN": -1.585, "PBEsol": -1.496, "LDA": -1.788, "one-shot HSE06": -1.489}, {"member": "n = 3", "note": "Some of its molecules are on no cation, and its levels depend on how those are turned, so they aren't compared.", "r²SCAN+rVV10": -1.318, "r²SCAN": -1.157, "PBEsol": -1.128, "LDA": -1.444, "one-shot HSE06": -1.018}], "agreement": {"margin": 0.03, "all methods": {"on_each_member's_sign": {"agree": 2, "disagree": 0}, "on_each_pair's_order": {"agree": 1, "disagree": 0}}, "r²SCAN against r²SCAN+rVV10": {"on_each_member's_sign": {"agree": 2, "disagree": 0}, "on_each_pair's_order": {"agree": 1, "disagree": 0}, "mean_difference": 0.154, "mean_absolute_difference_as_percent_of_the_mean_size": 10.1, "mean_absolute_difference_in_changes_between_members_as_percent_of_their_mean_size": 3.6}, "PBEsol against r²SCAN+rVV10": {"on_each_member's_sign": {"agree": 2, "disagree": 0}, "on_each_pair's_order": {"agree": 1, "disagree": 0}, "mean_difference": 0.213, "mean_absolute_difference_as_percent_of_the_mean_size": 13.9, "mean_absolute_difference_in_changes_between_members_as_percent_of_their_mean_size": 10.9}, "LDA against r²SCAN+rVV10": {"on_each_member's_sign": {"agree": 2, "disagree": 0}, "on_each_pair's_order": {"agree": 1, "disagree": 0}, "mean_difference": -0.0915, "mean_absolute_difference_as_percent_of_the_mean_size": 6.0, "mean_absolute_difference_in_changes_between_members_as_percent_of_their_mean_size": 16.7}, "one-shot HSE06 against r²SCAN+rVV10": {"on_each_member's_sign": {"agree": 2, "disagree": 0}, "on_each_pair's_order": {"agree": 1, "disagree": 0}, "mean_difference": 0.271, "mean_absolute_difference_as_percent_of_the_mean_size": 17.8, "mean_absolute_difference_in_changes_between_members_as_percent_of_their_mean_size": 14.0}}}, {"quantity": "the mean surface stress, in N/m", "methods_and_checks": ["Single points, in VASP unless another code is named, on r²SCAN+rVV10 structures that the learned potential PET-MAD searched, at 0 K with static nuclei. One-shot HSE06 is HSE06's energy and levels on r²SCAN+rVV10's orbitals, without self-consistency. It hasn't been checked against measurements. A search with twice the effort, from another seed, found a lower form, by over 0.02 J/m², in 3 of 34 films with an ending or moved ions that keep their phase. The largest gain was 0.09 J/m², or 8% of their mean surface energy. The records give the forms so found, but a film with no such start may have missed as much."], "members": [{"member": "n = 1", "r²SCAN+rVV10": -0.71}, {"member": "n = 3", "note": "Some of its molecules are on no cation, and its levels depend on how those are turned, so they aren't compared.", "r²SCAN+rVV10": -0.83}]}, {"quantity": "the polar shift in the film's middle, as a percentage of the crystal's", "methods_and_checks": ["Single points, in VASP unless another code is named, on r²SCAN+rVV10 structures that the learned potential PET-MAD searched, at 0 K with static nuclei. One-shot HSE06 is HSE06's energy and levels on r²SCAN+rVV10's orbitals, without self-consistency. It hasn't been checked against measurements. A search with twice the effort, from another seed, found a lower form, by over 0.02 J/m², in 3 of 34 films with an ending or moved ions that keep their phase. The largest gain was 0.09 J/m², or 8% of their mean surface energy. The records give the forms so found, but a film with no such start may have missed as much. With hydrogen on the faces, the levels depend on which of several nearly tied arrangements is lowest. In 33 of our first 94 watered films with several forms, those within 0.1 eV of each other differed by over 0.5 eV in the vacuum's step, and by up to 1.9 eV, or 30% of an ionisation energy."], "members": [{"member": "n = 1", "r²SCAN+rVV10": 96.0}, {"member": "n = 3", "note": "Some of its molecules are on no cation, and its levels depend on how those are turned, so they aren't compared.", "r²SCAN+rVV10": 97.0}]}]}